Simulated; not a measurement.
{"formula": "Rb2CrCl5·H2O", "space_group": "Pnma", "property": "orbital make-up of the electronic states", "method": {"name": "r²SCAN+U (U = 1 eV on Cr), with Löwdin's projections of the states", "program": "our DFT code", "known_error": "In our tests on eleven compounds of Cr to Ni, VASP's U, which acts on other orbitals than our DFT code's, gave the d states 1 to 9 points more of the valence edge, in one made the lowest empty state another band's, and moved the d states' centre up by up to 0.4 eV and the anion's p down by up to 0.6 in the five where those were compared, while another choice of orbitals often changes a share by 10 to 60% of itself."}, "notes": ["Our DFT code projects the states on free atoms' orbitals, made orthogonal by Löwdin's method, and our own script averages over energy, so counts and shares are approximate.", "A shell's centre is the mean energy of the middle 80% of its filled states, over all its element's atoms, and its marks are the means around their 10% and 90% points. Its count includes its share of the bonds, so a formally empty shell has one too.", "What a shell has below the lowest energy that is counted, as in the 2s bands of N, O and F, is left out, so its count can be short.", "Energies are from the valence-band top, and states are counted down to −12 eV, or −17 for Rb 4p. A shell may have gaps between its marks, so its centre is a mean and needn't be a level. Weight in a distant band can pull a mark far out, and the centre too.", "The U lowers the filled states of the shell that it acts on and raises the empty ones, so these figures depend on its size.", "The shares of the highest filled and the lowest empty state are means over any states that are degenerate with them. Those within 0.3 eV can differ, since a flatter band nearby can outweigh that state.", "The rest of the states lies in shells that aren't named, such as most elements' outer s, or in no orbital, as between the atoms. Most metals' empty p shells aren't projected on, so their neighbours' counts and shares take in part of that weight.", "These states are calculated without spin–orbit coupling, which would split Rb 4p.", "The remaining notes are on the crystal's structure and ground state.", "In our tests on five chlorides and bromides, the gap in r²SCAN with a U was up to 1.5 eV too narrow.", "r²SCAN+U can choose the wrong magnetic order, or give one to a crystal that really has none."], "values": {"filled_shells": {"Rb 4p": {"electrons_per_atom": 6.0, "centre_eV": -8.46, "lower_mark_eV": -8.5, "upper_mark_eV": -8.4}, "Cr 3d": {"electrons_per_atom": 4.2, "centre_eV": -1.64, "lower_mark_eV": -3.1, "upper_mark_eV": -0.1}, "O 2p": {"electrons_per_atom": 5.0, "centre_eV": -5.07, "lower_mark_eV": -8.2, "upper_mark_eV": -1.8}, "H 1s": {"electrons_per_atom": 0.4, "centre_eV": -7.62, "lower_mark_eV": -8.3, "upper_mark_eV": -3.8}, "Cl 3p": {"electrons_per_atom": 5.6, "centre_eV": -1.27, "lower_mark_eV": -2.6, "upper_mark_eV": -0.2}}, "shares_within_0.3_eV_of_the_valence_band_top_percent": {"Cl 3p": 71, "Cr 3d": 26, "O 2p": 1, "the rest": 2}, "shares_within_0.3_eV_of_the_conduction_band_bottom_percent": {"Cr 3d": 62, "Cl 3p": 29, "O 2p": 2, "H 1s": 1, "the rest": 7}, "shares_of_the_highest_filled_state_percent": {"Cl 3p": 55, "Cr 3d": 41, "O 2p": 2, "the rest": 2}, "shares_of_the_lowest_empty_state_percent": {"Cr 3d": 63, "Cl 3p": 27, "H 1s": 2, "O 2p": 1, "the rest": 7}}, "structure": {"cell": {"a": 13.842, "b": 9.562, "c": 7.464}, "sites": [["Rb", "8d", 0.1493, 0.0019, 0.1391], ["Cr", "4c", 0.3963, 0.25, 0.1944], ["O", "4c", 0.0188, 0.25, 0.4561], ["H", "8d", 0.0351, 0.1674, 0.5269], ["Cl", "4c", 0.2585, 0.25, 0.3762], ["Cl", "4c", 0.2989, 0.25, 0.9351], ["Cl", "4c", 0.4925, 0.25, 0.4567], ["Cl", "8d", 0.0973, 0.5025, 0.6888]], "relaxed_in": "r²SCAN+U (U = 1 eV on Cr)", "starting_structure": "a measured one from the Crystallography Open Database"}, "ground_state": {"method": "r²SCAN+U", "program": "our DFT code", "energy_above_hull_meV_per_atom": 0, "magnetic_order": "antiferromagnetic"}, "notes_on_the_results": {"notes": ["The highest energy at which Rb 4p holds most of the states is −8.33 eV, and the next band begins 0.10 eV above that."]}, "run_times": {"this_property": ["Our DFT code, r²SCAN+U single point with density of states (44 atoms, 36 k-points, 192-point k-mesh for the density of states, spin-polarised): 14 min on 16 vCPUs (AMD EPYC)."]}}